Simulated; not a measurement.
{"material": "amorphous Hf₈₁Si₁₉ oxynitride with 32% N", "family": "amorphous high-κ oxides", "design": {"base": "Hf", "second": "Si", "second_percent": 19, "third": null, "third_percent": 0, "fourth": null, "fourth_percent": 0, "nitrogen": 32}, "nominal_atomic_percent": {"Hf": 29.73, "N": 20.25, "O": 43.04, "Si": 6.97}, "method": "One cell of this glass, which learned potentials quenched from the melt and DFT then relaxed. One cell's values scatter about the glass's. Springs kept the hot anions from pairing. So fast a quench leaves more disorder than a real glass has, and the composition may really crystallise or unmix. VASP then calculated the cells in r²SCAN+rVV10 at one k-point, without spin. A cell counts as relaxed if no force is over 0.15 eV/Å. A learned potential proposes how the ions follow a strain or a field, and directions in which it slides are pinned. That can leave one cell's modulus a fifth too high. The moduli are Voigt's averages, an upper bound. Neighbours are counted within 1.32 times the cation's usual distance to its three nearest anions, and their means are over the cations. The mean bond length averages each kind of bond's median. The formation energy is from the elements' crystals and molecules, whose runs had their own cutoff and k-meshes, with no correction. The electrons' responses are plain r²SCAN's. The spectrum is of independent electrons on a finer mesh, with the empty bands raised by HSE06's shift. Tauc's line is fitted where α is 30,000 to 200,000 per cm, and no gap is given where it ends well below the cells' lowest transitions. The index is at 633 nm, from ε∞ in a finite field, with that spectrum's dispersion.", "check_against_measurements": {"summary": "Against measurements on dense films and bulk glasses of oxides and oxynitrides, this method's mean error, and its root-mean-square error in a change, were: density 1% low and 5% (45 cases); Young's modulus 18% low and 21% (29 cases); index 1% high and 3% (34 cases); dielectric constant κ 3% low and 37% (76 cases); Tauc gap 13% low and 23% (31 cases, and 1 with no value). Over amorphous materials of all sorts, they were 1% high and 2% for 50 bond lengths, and 1% high and 13% for 53 coordination numbers. No formation energy or thermal conductivity was compared.", "properties": {"density": {"bar": "met", "least_change_taken_as_resolved": "12%"}, "Young's modulus": {"bar": "missed, with an error in a change of 21% (23% among films), against a bar of 11% and 64% for predicting no change", "least_change_taken_as_resolved": "26%"}, "refractive index": {"bar": "missed, with an error in a change of 4.1% among films, against a bar of 3.5% and 19% for predicting no change", "least_change_taken_as_resolved": "7%"}, "dielectric constant κ": {"bar": "missed, with an error in a change of 37% (45% among films), against a bar of 15% and 90% for predicting no change", "least_change_taken_as_resolved": "57%"}, "Tauc gap": {"bar": "missed, with an error in a change of 23%, against a bar of 9% and 39% for predicting no change", "least_change_taken_as_resolved": "26%"}, "mean bond length": {"bar": "missed, with an error in a change of 2.7% among films, against a bar of 2% and 22% for predicting no change", "least_change_taken_as_resolved": "4%"}, "mean coordination number": {"bar": "missed, with an error in a change of 13% (15% among films), against a bar of 10% and 69% for predicting no change", "least_change_taken_as_resolved": "17%"}}}, "atoms_in_the_cell": {"Hf": 29, "N": 20, "O": 42, "Si": 7}, "density_g_per_cm3": 8.608, "youngs_modulus_gpa": 148.727, "mean_coordination": 5.694, "mean_bond_length_angstrom": 2.069, "formation_energy_ev_per_atom": -2.904, "static_dielectric_constant": 18.937, "refractive_index": 2.222, "tauc_gap_ev": 3.969, "bulk_modulus_gpa": 135.729, "shear_modulus_gpa": 56.448, "electronic_dielectric_constant": 4.727, "hse06_gap_between_levels_at_gamma_ev": 4.025, "failures": [], "structure_from_the_learned_potential": {"cubic_cell_side_angstrom": 10.698, "positions_angstrom": {"Hf": [[0.438, 0.145, 7.185], [3.637, 8.76, 1.27], [0.318, 5.268, 4.203], [7.001, 5.527, 7.731], [1.283, 7.965, 6.556], [8.57, 8.001, 5.926], [2.971, 2.868, 3.032], [3.181, 5.367, 7.754], [9.388, 9.662, 1.15], [10.648, 2.6, 1.073], [8.697, 2.358, 7.016], [4.899, 7.408, 5.799], [8.144, 8.402, 9.108], [1.452, 10.507, 3.85], [2.966, 5.295, 0.893], [6.531, 2.979, 1.5], [1.198, 8.075, 9.79], [3.53, 10.208, 7.989], [5.696, 2.563, 8.552], [2.795, 2.547, 6.083], [6.796, 8.559, 3.028], [5.612, 10.645, 10.672], [6.454, 10.648, 6.526], [6.893, 6.06, 0.24], [10.444, 5.171, 7.461], [6.032, 2.908, 5.004], [8.366, 1.243, 9.944], [1.796, 2.978, 8.978], [8.62, 0.742, 3.807]], "N": [[1.345, 3.464, 4.454], [4.826, 9.286, 6.663], [2.117, 7.137, 0.861], [7.639, 9.993, 10.319], [2.149, 1.209, 7.534], [5.308, 7.242, 3.709], [10.423, 7.945, 1.945], [10.31, 1.236, 5.567], [6.381, 1.839, 10.555], [1.689, 9.21, 8.186], [8.62, 3.178, 0.467], [9.97, 0.773, 0.55], [6.419, 7.189, 9.198], [0.19, 3.833, 9.935], [2.322, 9.005, 2.828], [7.787, 7.456, 1.52], [1.498, 4.104, 7.186], [4.324, 9.154, 9.82], [8.823, 4.089, 8.249], [7.261, 1.297, 8.051]], "O": [[8.759, 5.764, 10.283], [4.09, 3.359, 4.709], [7.855, 10.271, 2.373], [2.762, 1.246, 4.414], [9.845, 2.418, 3.222], [5.533, 9.346, 1.671], [6.238, 4.477, 9.421], [6.245, 5.022, 1.842], [4.57, 2.752, 1.868], [1.746, 9.681, 5.633], [7.6, 1.471, 5.468], [3.911, 3.386, 7.693], [3.755, 0.218, 1.062], [4.573, 0.897, 9.026], [10.182, 9.033, 6.551], [4.767, 6.828, 0.484], [9.99, 8.591, 9.955], [7.391, 9.645, 4.87], [8.786, 6.764, 7.684], [0.92, 6.622, 8.299], [6.186, 4.757, 4.299], [1.811, 1.668, 10.466], [10.232, 10.336, 3.229], [7.0, 2.116, 3.217], [1.624, 1.241, 2.163], [1.535, 6.556, 3.485], [8.574, 7.546, 3.93], [2.984, 4.457, 9.763], [7.757, 9.29, 7.419], [9.879, 1.249, 8.339], [6.757, 3.638, 6.777], [3.477, 6.921, 8.967], [9.64, 5.447, 2.788], [9.71, 3.86, 5.568], [3.864, 5.13, 2.718], [6.857, 6.957, 6.14], [5.062, 1.483, 6.289], [5.016, 5.739, 7.06], [2.895, 6.789, 6.162], [1.719, 3.916, 1.693], [10.562, 6.471, 5.787], [1.703, 9.732, 0.315]], "Si": [[9.231, 4.221, 9.943], [5.365, 5.603, 3.206], [4.801, 7.558, 9.637], [2.187, 0.507, 0.786], [1.331, 7.689, 2.337], [10.577, 2.661, 4.712], [9.154, 6.977, 2.464]]}}, "structure_relaxed_by_dft": {"cubic_cell_side_angstrom": 10.686, "positions_angstrom": {"Hf": [[0.436, 0.13, 7.187], [3.652, 8.746, 1.301], [0.291, 5.257, 4.205], [6.992, 5.514, 7.725], [1.279, 7.951, 6.541], [8.568, 7.972, 5.919], [2.973, 2.875, 3.028], [3.16, 5.365, 7.757], [9.419, 9.66, 1.135], [10.641, 2.637, 1.088], [8.693, 2.358, 6.996], [4.892, 7.381, 5.8], [8.161, 8.367, 9.113], [1.448, 10.512, 3.842], [2.982, 5.289, 0.894], [6.531, 2.976, 1.498], [1.242, 8.059, 9.777], [3.536, 10.203, 7.975], [5.677, 2.556, 8.54], [2.772, 2.552, 6.068], [6.81, 8.544, 3.022], [5.615, 10.623, 10.665], [6.477, 10.623, 6.52], [6.862, 6.038, 0.229], [10.426, 5.169, 7.471], [6.021, 2.884, 5.01], [8.369, 1.259, 9.931], [1.796, 2.959, 8.957], [8.591, 0.727, 3.784]], "N": [[1.336, 3.45, 4.444], [4.84, 9.261, 6.658], [2.128, 7.125, 0.888], [7.668, 9.987, 10.301], [2.152, 1.204, 7.526], [5.298, 7.234, 3.694], [10.416, 7.933, 1.95], [10.294, 1.23, 5.561], [6.396, 1.825, 10.54], [1.702, 9.206, 8.168], [8.595, 3.228, 0.487], [9.975, 0.806, 0.545], [6.401, 7.185, 9.181], [0.184, 3.851, 9.91], [2.313, 8.999, 2.842], [7.775, 7.434, 1.51], [1.484, 4.101, 7.159], [4.31, 9.148, 9.816], [8.793, 4.082, 8.236], [7.265, 1.291, 8.038]], "O": [[8.73, 5.797, 10.219], [4.084, 3.36, 4.716], [7.853, 10.24, 2.352], [2.78, 1.25, 4.398], [9.814, 2.423, 3.217], [5.543, 9.329, 1.665], [6.226, 4.464, 9.436], [6.204, 5.021, 1.832], [4.552, 2.784, 1.822], [1.712, 9.681, 5.626], [7.595, 1.467, 5.456], [3.881, 3.372, 7.699], [3.753, 0.206, 1.078], [4.569, 0.903, 9.031], [10.163, 9.017, 6.567], [4.758, 6.81, 0.475], [10.011, 8.571, 9.94], [7.407, 9.634, 4.859], [8.777, 6.749, 7.671], [0.939, 6.619, 8.277], [6.183, 4.726, 4.281], [1.827, 1.691, 10.47], [10.227, 10.336, 3.198], [6.963, 2.07, 3.199], [1.618, 1.246, 2.164], [1.524, 6.548, 3.512], [8.564, 7.522, 3.919], [2.962, 4.467, 9.747], [7.743, 9.259, 7.419], [9.89, 1.282, 8.321], [6.734, 3.628, 6.771], [3.437, 6.937, 8.967], [9.629, 5.428, 2.765], [9.689, 3.862, 5.561], [3.838, 5.118, 2.742], [6.854, 6.927, 6.123], [5.066, 1.473, 6.297], [5.007, 5.735, 7.089], [2.901, 6.786, 6.153], [1.71, 3.921, 1.691], [10.532, 6.472, 5.784], [1.693, 9.722, 0.316]], "Si": [[9.211, 4.237, 9.928], [5.349, 5.593, 3.208], [4.786, 7.555, 9.615], [2.183, 0.512, 0.791], [1.332, 7.678, 2.351], [10.556, 2.654, 4.703], [9.142, 6.962, 2.444]]}}, "run_times": ["melt and quench on the learned potential PET-MAD-S 1.6 (with VASP's single points, to correct its pressure), 5 runs (98 to 101 atoms): 6,953 to 9,552 s each on 4 vCPUs (AMD EPYC).", "r²SCAN+rVV10 relaxation in VASP, 6 runs (98 to 101 atoms): 409 to 880 s each on 16 vCPUs (AMD EPYC, Intel Xeon).", "r²SCAN response to a field in VASP, 4 runs (98 to 101 atoms): 1,758 to 2,720 s each on 16 vCPUs (AMD EPYC).", "r²SCAN+rVV10 force constants in VASP, 4 runs (98 to 101 atoms): 517 to 748 s each on 16 vCPUs (AMD EPYC).", "r²SCAN+rVV10 elastic constants in VASP, 6 runs (98 to 101 atoms): 952 to 1,562 s each on 16 vCPUs (AMD EPYC, Intel Xeon).", "HSE06 levels in VASP, 4 runs (98 to 101 atoms): 231 to 363 s each on 16 vCPUs (AMD EPYC).", "r²SCAN optical spectrum in VASP, 4 runs (98 to 101 atoms): 778 to 1,272 s each on 16 vCPUs (AMD EPYC).", "melt and quench on the learned potential PET-MAD-S 1.6 (98 atoms): 4,975 s on 4 vCPUs (Intel Xeon)."]}